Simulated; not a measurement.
{"formula": "Sn2B2O5", "space_group": "P1", "property": "electronic permittivity and Born charges", "method": {"name": "HSE06 perturbation theory, with the ions held, on the structure from r²SCAN", "program": "dft", "known_error": "In our tests of HSE06 on 19 crystals without moments, the electronic permittivity was typically 2% from the measured one, and at worst 35% too low."}, "notes": ["The indices and the reflectance, at normal incidence, hold well below the gap and above the vibrations, and the polarisability is by Clausius and Mossotti's relation. A single permittivity is a mean over directions, and the single index and the reflectance follow from the mean electronic permittivity. The principal indices are listed lowest first, and the birefringence is their spread.", "Tensors have x along a and y in the plane of a and b, and a Born tensor is that of the atom at its site's listed position, with a row for each direction of the field. An element's sites are numbered in the structure's order.", "The structure's stability wasn't tested in HSE06.", "The values leave out spin–orbit coupling.", "The remaining notes are on the crystal's structure and ground state.", "The gap in r²SCAN is typically 20 to 30% too narrow, by our tests."], "values": {"electronic_permittivity": 4.15, "refractive_index": 2.04, "principal_refractive_indices": [2.008, 2.038, 2.064], "birefringence": 0.056, "reflectance_below_the_gap": 0.117, "electronic_polarisability_Å3_per_formula_unit": 14.3, "electronic_permittivity_tensor": [[4.06, -0.05, 0.05], [-0.05, 4.19, -0.04], [0.05, -0.04, 4.2]], "born_charges_e": [{"site": "Sn1", "mean": 2.85, "tensor": [[2.72, 0.03, 0.57], [0.3, 3.15, 0.34], [0.54, 0.14, 2.69]]}, {"site": "Sn2", "mean": 2.9, "tensor": [[2.37, 0.05, -0.33], [-0.14, 2.94, -0.24], [-0.27, -0.39, 3.39]]}, {"site": "Sn3", "mean": 3.13, "tensor": [[3.21, 0.28, -0.03], [0.4, 2.91, -0.05], [-0.06, -0.11, 3.26]]}, {"site": "Sn4", "mean": 3.3, "tensor": [[3.19, -0.01, -0.01], [-0.1, 3.29, -0.09], [0.01, -0.03, 3.42]]}, {"site": "Sn5", "mean": 2.9, "tensor": [[2.59, -0.29, 0.13], [-0.3, 3.01, -0.06], [0.18, -0.31, 3.1]]}, {"site": "Sn6", "mean": 2.86, "tensor": [[2.69, -0.25, 0.02], [-0.58, 2.87, 0.3], [-0.13, 0.32, 3.03]]}, {"site": "B1", "mean": 2.47, "tensor": [[1.06, -0.48, 0.79], [-0.6, 3.84, 0.06], [0.91, 0.39, 2.52]]}, {"site": "B2", "mean": 2.53, "tensor": [[2.8, 0.27, 0.15], [0.23, 2.24, -0.42], [-0.12, 0.02, 2.55]]}, {"site": "B3", "mean": 2.61, "tensor": [[2.97, -0.14, -0.17], [0.19, 2.12, 0.38], [0.15, -0.05, 2.72]]}, {"site": "B4", "mean": 2.42, "tensor": [[1.23, 0.37, 0.35], [0.68, 3.58, -0.26], [0.43, -0.22, 2.44]]}, {"site": "B5", "mean": 2.63, "tensor": [[2.58, -0.32, -0.04], [-0.24, 2.78, 0.46], [-0.5, 0.21, 2.53]]}, {"site": "B6", "mean": 2.65, "tensor": [[3.03, -0.29, 0.04], [-0.06, 2.3, -0.1], [0.36, 0.05, 2.63]]}, {"site": "O1", "mean": -2.26, "tensor": [[-2.1, -0.11, 0.4], [0.02, -3.13, -0.55], [0.41, -0.67, -1.56]]}, {"site": "O2", "mean": -2.31, "tensor": [[-1.95, -0.6, -0.36], [-0.49, -1.96, 0.14], [-0.3, 0.31, -3.01]]}, {"site": "O3", "mean": -2.06, "tensor": [[-1.44, 0.11, -0.14], [0.02, -2.55, -0.6], [-0.25, -0.66, -2.2]]}, {"site": "O4", "mean": -2.03, "tensor": [[-1.47, 0.37, -0.38], [0.26, -2.37, 0.54], [-0.49, 0.38, -2.25]]}, {"site": "O5", "mean": -2.19, "tensor": [[-2.16, 0.64, -0.13], [0.5, -2.21, -0.33], [-0.24, -0.17, -2.21]]}, {"site": "O6", "mean": -2.18, "tensor": [[-2.21, 0.85, 0.07], [0.67, -2.02, 0.42], [0.22, 0.28, -2.32]]}, {"site": "O7", "mean": -2.12, "tensor": [[-2.27, 0.78, -0.4], [0.54, -2.26, -0.57], [-0.38, -0.54, -1.82]]}, {"site": "O8", "mean": -2.0, "tensor": [[-1.24, -0.14, 0.01], [-0.24, -2.12, 0.53], [0.14, 0.61, -2.64]]}, {"site": "O9", "mean": -2.24, "tensor": [[-1.71, 0.28, -0.58], [0.13, -2.77, 0.45], [-0.43, 0.26, -2.24]]}, {"site": "O10", "mean": -2.09, "tensor": [[-1.47, -0.62, -0.46], [-0.79, -2.64, -0.37], [-0.65, -0.42, -2.16]]}, {"site": "O11", "mean": -2.06, "tensor": [[-1.9, -0.57, 0.06], [-0.61, -1.8, 0.15], [0.11, 0.27, -2.49]]}, {"site": "O12", "mean": -2.42, "tensor": [[-2.67, -0.37, 0.19], [-0.27, -2.39, -0.02], [0.07, 0.19, -2.19]]}, {"site": "O13", "mean": -2.25, "tensor": [[-2.93, 0.05, -0.12], [0.05, -1.81, -0.64], [0.12, -0.57, -2.0]]}, {"site": "O14", "mean": -2.62, "tensor": [[-2.87, -0.2, 0.21], [-0.04, -2.05, 0.11], [-0.03, 0.49, -2.93]]}, {"site": "O15", "mean": -2.42, "tensor": [[-2.06, 0.32, 0.15], [0.49, -2.95, 0.43], [0.22, 0.22, -2.25]]}]}, "structure": {"cell": {"a": 6.851, "b": 7.158, "c": 7.808, "alpha": 76.76, "beta": 77.17, "gamma": 72.99}, "sites": [["Sn", "1a", 0, 0, 0], ["Sn", "1a", 0.003, 0.0504, 0.5154], ["Sn", "1a", 0.1807, 0.5266, 0.3263], ["Sn", "1a", 0.5665, 0.9472, 0.8605], ["Sn", "1a", 0.6698, 0.468, 0.648], ["Sn", "1a", 0.7456, 0.4684, 0.179], ["B", "1a", 0.0379, 0.6313, 0.7962], ["B", "1a", 0.1864, 0.2974, 0.6969], ["B", "1a", 0.1968, 0.3375, 1.0013], ["B", "1a", 0.4974, 0.8446, 0.3984], ["B", "1a", 0.5226, 0.1455, 0.1619], ["B", "1a", 0.533, 0.1466, 0.4837], ["O", "1a", 0.0143, 0.259, 0.0804], ["O", "1a", 0.0453, 0.1679, 0.7296], ["O", "1a", 0.0676, 0.5101, 0.6732], ["O", "1a", 0.1181, 0.5547, 0.9507], ["O", "1a", 0.3061, 0.2517, 0.8409], ["O", "1a", 0.3227, 0.2792, 0.521], ["O", "1a", 0.3335, 0.3052, 0.1322], ["O", "1a", 0.4745, 0.9525, 0.2322], ["O", "1a", 0.5006, 0.6479, 0.4407], ["O", "1a", 0.5268, 0.9387, 0.5238], ["O", "1a", 0.6173, 0.2021, 0.2935], ["O", "1a", 0.6654, 0.1646, 0.6024], ["O", "1a", 0.6719, 0.1241, 0.9962], ["O", "1a", 0.903, 0.4072, 0.4052], ["O", "1a", 0.9259, 0.8256, 0.7657]], "relaxed_in": "r²SCAN", "starting_structure": "a guess, made by putting other elements into another crystal's structure, and relaxing or resizing it with learned potentials"}, "ground_state": {"method": "r²SCAN", "program": "dft", "energy_above_hull_meV_per_atom": 31, "magnetic_order": "none"}, "run_times": {"this_property": ["HSE06 single point (27 atoms, 18 k-points): 71 s on 16 vCPUs (Intel Xeon).", "HSE06 DFPT permittivity and Born charges with their ground state (27 atoms, 18 k-points, further k-points of its own for the field's response): 3.3 min on 32 vCPUs (Intel Xeon).", "Together these used 2.1 vCPU-hours."]}}